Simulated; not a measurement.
{"material": "amorphous Si₂₅Ge₁₈Sb₈Se₄₉", "family": "infrared chalcogenide glasses", "design": {"base": "Se", "second": "Si", "second_percent": 25, "third": "Sb", "third_percent": 8, "fourth": "Ge", "fourth_percent": 18}, "nominal_atomic_percent": {"Ge": 18.0, "Sb": 8.0, "Se": 49.0, "Si": 25.0}, "method": "One cell of this glass, which learned potentials quenched from the melt and DFT then relaxed. One cell's values scatter about the glass's. The melts were cooled under a load, which was chosen to bring six trial glasses near their measured densities. So fast a quench leaves more disorder than a real glass has, and the composition may really crystallise or unmix. VASP then calculated the cells in r²SCAN+rVV10 at one k-point, without spin. A cell counts as relaxed if no force is over 0.15 eV/Å. A learned potential proposes how the ions follow a strain or a field, and directions in which it slides are pinned. That can leave one cell's modulus a fifth too high. The moduli are Voigt's averages, an upper bound. Neighbours are counted within 0.4 Å of the sum of their covalent radii but not across four-membered rings, and their means are over the atoms. The mean bond length averages each kind of bond's median. The formation energy is from the elements' crystals and molecules, whose runs had their own cutoff and k-meshes, with no correction. The electrons' responses are plain r²SCAN's. The spectrum is of independent electrons on a finer mesh, with the empty bands raised by HSE06's shift. Tauc's line is fitted where α is 100,000 to 400,000 per cm. The index is at 1550 nm, from that spectrum alone. The index leaves out the defects' absorption, below the Tauc gap or under 0.25 eV in r²SCAN. A nearly gapless cell's index can be a fifth from the others'.", "check_against_measurements": {"summary": "Against measurements on chalcogenide films and glasses, this method's mean error, and its root-mean-square error in a change, were: density 3% low and 4% (32 cases, and 1 with no value); Young's modulus 14% low and 20% (32 cases); index 7% high and 11% (18 cases); dielectric constant κ 4% high and 24% (8 cases, and 2 with no value); Tauc gap 22% low and 29% (27 cases). Over amorphous materials of all sorts, they were 1% high and 2% for 50 bond lengths, and 1% high and 13% for 53 coordination numbers. Between like materials the Tauc gap did no better than predicting no change. There were too few cases to judge dielectric constant κ. No formation energy or thermal conductivity was compared.", "properties": {"density": {"bar": "met", "least_change_taken_as_resolved": "10%"}, "Young's modulus": {"bar": "missed, with an error in a change of 20%, against a bar of 13% and 44% for predicting no change", "least_change_taken_as_resolved": "22%"}, "refractive index": {"bar": "missed, with an error in a change of 11%, against a bar of 3.5% and 22% for predicting no change", "least_change_taken_as_resolved": "13%"}, "mean bond length": {"bar": "missed, with an error in a change of 2.7% among films, against a bar of 2% and 22% for predicting no change", "least_change_taken_as_resolved": "4%"}, "mean coordination number": {"bar": "missed, with an error in a change of 13% (15% among films), against a bar of 10% and 69% for predicting no change", "least_change_taken_as_resolved": "17%"}}, "failed": {"Tauc gap, between like materials": "an error in a change of 29%, against a bar of 9% and 24% for predicting no change"}}, "atoms_in_the_cell": {"Ge": 18, "Sb": 8, "Se": 49, "Si": 25}, "density_g_per_cm3": 4.096, "youngs_modulus_gpa": 29.008, "mean_coordination": 2.98, "mean_bond_length_angstrom": 2.418, "formation_energy_ev_per_atom": -0.176, "static_dielectric_constant": 11.673, "refractive_index": 2.979, "tauc_gap_ev": 1.231, "bulk_modulus_gpa": 21.048, "shear_modulus_gpa": 11.418, "electronic_dielectric_constant": 8.163, "hse06_gap_between_levels_at_gamma_ev": 1.01, "failures": [], "structure_from_the_learned_potential": {"cubic_cell_side_angstrom": 14.069, "positions_angstrom": {"Ge": [[3.605, 2.684, 3.866], [6.646, 7.204, 5.546], [3.89, 0.654, 13.007], [12.581, 4.02, 10.394], [4.875, 2.918, 13.416], [7.298, 5.971, 13.229], [5.617, 11.543, 11.451], [9.116, 9.871, 13.13], [13.063, 10.224, 9.127], [4.178, 10.768, 9.431], [8.573, 11.027, 1.19], [2.658, 0.315, 1.155], [10.892, 9.129, 9.785], [3.677, 5.985, 7.873], [11.473, 9.767, 12.249], [2.262, 6.105, 13.402], [12.047, 7.215, 12.535], [8.123, 13.571, 1.019]], "Sb": [[6.734, 9.151, 1.849], [2.56, 6.373, 3.675], [1.513, 9.693, 6.294], [2.197, 11.931, 8.098], [0.199, 7.749, 9.481], [0.167, 5.855, 11.651], [1.198, 6.85, 7.043], [10.524, 5.63, 10.921]], "Se": [[10.823, 12.557, 10.103], [5.662, 2.081, 9.639], [12.057, 9.974, 0.811], [13.115, 0.521, 3.384], [1.664, 3.838, 5.019], [5.149, 3.101, 5.771], [13.121, 10.27, 6.777], [5.873, 10.102, 7.804], [4.218, 7.233, 5.678], [10.879, 6.552, 5.313], [12.902, 4.115, 0.645], [2.417, 0.591, 11.132], [7.848, 13.151, 8.399], [3.286, 8.661, 10.27], [3.217, 4.295, 10.685], [6.884, 8.395, 10.572], [11.287, 0.37, 6.919], [13.776, 7.172, 2.055], [1.043, 9.677, 13.298], [4.78, 6.543, 13.103], [7.4, 5.532, 4.053], [9.574, 3.156, 5.732], [7.995, 11.048, 5.08], [11.208, 9.877, 4.145], [11.732, 7.023, 8.858], [0.513, 11.754, 10.063], [3.09, 8.522, 2.115], [9.546, 4.473, 2.057], [5.957, 13.629, 12.501], [9.427, 0.429, 2.98], [9.74, 13.539, 13.166], [4.299, 10.808, 4.353], [13.699, 13.177, 13.518], [4.353, 4.897, 2.39], [12.769, 3.676, 8.017], [9.536, 2.184, 9.387], [12.858, 1.971, 11.544], [1.649, 2.516, 1.263], [4.815, 10.195, 13.245], [2.021, 13.863, 4.823], [7.218, 5.051, 10.957], [5.488, 13.632, 6.021], [9.712, 3.2, 12.685], [7.76, 6.262, 7.459], [4.758, 13.925, 2.294], [9.584, 9.823, 7.893], [0.788, 11.25, 2.644], [6.728, 2.44, 0.852], [2.191, 2.031, 7.911]], "Si": [[8.261, 4.027, 0.252], [8.417, 7.846, 0.219], [4.949, 8.451, 11.825], [3.383, 2.172, 9.792], [10.734, 11.154, 2.3], [1.438, 7.924, 0.723], [9.897, 0.035, 8.695], [5.402, 3.721, 11.221], [7.775, 8.892, 4.236], [8.931, 11.393, 9.381], [10.833, 2.53, 7.544], [3.131, 4.105, 0.549], [7.743, 10.45, 11.221], [13.953, 11.159, 0.543], [4.094, 13.082, 4.296], [5.885, 11.381, 5.901], [9.991, 6.766, 1.677], [0.977, 13.497, 2.797], [11.768, 2.459, 13.514], [9.912, 7.972, 3.792], [12.097, 6.32, 0.677], [8.96, 5.357, 5.731], [11.627, 0.115, 0.152], [3.225, 3.788, 6.722], [11.332, 13.493, 2.343]]}}, "structure_relaxed_by_dft": {"cubic_cell_side_angstrom": 14.059, "positions_angstrom": {"Ge": [[3.849, 2.699, 3.756], [6.638, 7.241, 5.522], [3.837, 0.708, 12.994], [12.467, 4.012, 10.435], [4.74, 3.004, 13.439], [7.316, 6.027, 13.231], [5.654, 11.633, 11.438], [9.156, 9.965, 13.212], [13.074, 10.087, 9.113], [4.215, 10.634, 9.516], [8.535, 11.145, 1.26], [2.595, 0.374, 1.137], [10.848, 9.084, 9.792], [3.806, 5.826, 7.981], [11.485, 9.755, 12.272], [2.459, 6.199, 12.991], [11.785, 7.165, 12.512], [8.058, 13.666, 0.943]], "Sb": [[6.773, 9.153, 1.883], [2.502, 6.437, 3.681], [1.634, 9.509, 6.384], [2.265, 11.79, 8.129], [0.106, 7.55, 9.566], [14.021, 5.804, 11.794], [1.327, 6.718, 7.211], [10.36, 5.584, 10.798]], "Se": [[10.872, 12.609, 10.019], [5.695, 2.132, 9.656], [12.057, 9.931, 0.837], [13.072, 0.501, 3.401], [1.843, 3.738, 4.924], [5.3, 3.077, 5.748], [13.206, 10.04, 6.758], [5.906, 10.058, 7.83], [4.218, 7.211, 5.693], [10.937, 6.552, 5.266], [12.754, 4.022, 0.632], [2.424, 0.525, 11.08], [7.857, 13.176, 8.382], [3.41, 8.523, 10.505], [3.108, 4.242, 10.567], [6.997, 8.489, 10.652], [11.312, 0.432, 6.894], [13.787, 7.072, 1.922], [1.02, 9.653, 13.175], [5.075, 6.866, 13.667], [7.41, 5.569, 4.021], [9.63, 3.197, 5.682], [7.979, 11.057, 5.109], [11.211, 9.909, 4.172], [11.597, 6.948, 8.815], [0.506, 11.683, 10.025], [2.968, 8.523, 2.073], [9.512, 4.511, 2.017], [5.941, 13.755, 12.459], [9.421, 0.486, 2.927], [9.757, 13.361, 13.106], [4.307, 10.71, 4.327], [13.669, 13.143, 13.432], [4.303, 5.006, 2.373], [12.794, 3.731, 8.051], [9.506, 2.244, 9.316], [12.696, 1.92, 11.525], [1.64, 2.621, 1.29], [4.921, 10.363, 13.324], [2.016, 13.804, 4.778], [6.992, 5.225, 10.945], [5.428, 13.567, 6.0], [9.469, 3.055, 12.708], [7.801, 6.319, 7.43], [4.682, 13.679, 2.158], [9.557, 9.84, 7.903], [0.882, 11.259, 2.526], [6.477, 2.634, 1.035], [2.324, 1.89, 7.785]], "Si": [[8.123, 4.039, 0.295], [8.457, 7.904, 0.24], [5.125, 8.514, 12.034], [3.399, 2.096, 9.721], [10.719, 11.148, 2.304], [1.453, 7.814, 0.531], [9.903, 0.088, 8.653], [5.304, 3.74, 11.226], [7.796, 8.922, 4.253], [8.957, 11.435, 9.388], [10.859, 2.591, 7.51], [3.027, 4.292, 0.499], [7.814, 10.561, 11.281], [13.947, 11.119, 0.468], [4.072, 12.989, 4.24], [5.849, 11.316, 5.913], [9.976, 6.814, 1.709], [0.945, 13.507, 2.768], [11.584, 2.391, 13.491], [9.923, 8.008, 3.817], [12.013, 6.245, 0.659], [8.992, 5.394, 5.688], [11.598, 0.032, 0.125], [3.347, 3.724, 6.69], [11.307, 13.484, 2.333]]}}, "run_times": ["melt and quench on a learned NEP in LAMMPS, and an anneal on PET-MAD-S 1.6, 6 runs (100 atoms): 1,028 to 1,376 s each on 4 vCPUs (AMD EPYC).", "r²SCAN+rVV10 relaxation in VASP, 6 runs (100 atoms): 371 to 1,507 s each on 16 vCPUs (AMD EPYC).", "r²SCAN response to a field in VASP, 4 runs (100 atoms): 1,660 to 2,665 s each on 16 vCPUs (AMD EPYC).", "r²SCAN+rVV10 force constants in VASP, 4 runs (100 atoms): 418 to 1,001 s each on 16 vCPUs (AMD EPYC, Intel Xeon).", "r²SCAN+rVV10 elastic constants in VASP, 6 runs (100 atoms): 742 to 3,528 s each on 16 vCPUs (AMD EPYC, Intel Xeon).", "HSE06 levels in VASP, 4 runs (100 atoms): 114 to 172 s each on 16 vCPUs (AMD EPYC, Intel Xeon).", "r²SCAN optical spectrum in VASP, 4 runs (100 atoms): 503 to 1,012 s each on 16 vCPUs (AMD EPYC)."]}